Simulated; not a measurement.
{"formula": "MnSi(BO3)2", "space_group": "R-3", "property": "phonon spectrum", "method": {"name": "harmonic phonons by finite displacements in r²SCAN+U", "program": "The DFT code for the forces and phonopy 4.13 for the interpolation, with our own scripts for the force constants and sums", "known_error": "In our tests of r²SCAN on magnetic insulators, mostly with a U, the highest optical frequency at Γ, without any longitudinal shift, was typically 1% from the measured one and at worst 35% (17 crystals), and the entropy, which lacks the spins' part, up to 22% too low (4)."}, "notes": ["The force constants are from frozen waves at 8 distinct wavevectors, on a superlattice that is at least 9 Å across.", "Its magnetic state has less symmetry than its space group, as has any distortion that comes with it, which can split modes, and where it makes two kinds of one named point, the softer is listed.", "The LO–TO splitting is from Born charges and ε∞ found by perturbation theory with PBEsol+U, on the crystal as relaxed in PBEsol+U, with a U of 3.9 eV on Mn, so the longitudinal modes and the highest frequency are less sure than the rest.", "The optical frequencies at Γ are without the shift of the longitudinal modes.", "On a superlattice under 10 Å across the displacements may be off by 5% or more, since it has few of the long waves on which they rest.", "The sums over the modes are given whether or not the crystal survives to each temperature, and leave out anharmonicity, thermal expansion and the spins' part.", "An instability between the calculated wavevectors could be missed, as could a weak one to a uniform strain.", "The Debye temperature is that of a Debye spectrum with the same mean frequency, and can lie far from the usual one, which rests on the sound waves.", "The dispersion's lines are in the reciprocal axes of the conventional cell, and run from Γ up to the wave that doubles the primitive cell. A point with * is interpolated, which is least sure for the lowest branches, and can make a real mode imaginary. At ζ = 0 the longitudinal modes have their shift for that direction. On a superlattice under 10 Å across, a low mode with * can be off by half or more, as one was in our test of HfVGe. The moments make some equivalent directions unlike. Each line is only one of those, and its indices don't say which.", "Wavevectors q are in the reciprocal axes of the conventional cell.", "The remaining notes are on the crystal's structure and ground state.", "In our tests on oxides of divalent Mn or Ni, the gap in r²SCAN with a U was mostly too narrow, by up to 1.8 eV.", "r²SCAN+U can choose the wrong magnetic order, or give one to a crystal that really has none."], "values": {"has_imaginary_modes": false, "highest_frequency_cm-1": 1427, "optical_frequencies_at_gamma_cm-1": [188, 188, 213, 278, 278, 360, 360, 409, 437, 437, 439, 500, 536, 536, 537, 685, 685, 719, 719, 726, 752, 995, 997, 1261, 1261, 1262, 1262], "highest_longitudinal_frequency_at_gamma_cm-1": 1427, "frequencies_at_zone_boundary_cm-1": {"q = (0, 0, 3/2)": [106, 106, 148, 148, 212, 234, 267, 268, 389, 389, 395, 415, 415, 449, 487, 541, 541, 543, 689, 689, 717, 717, 767, 864, 1000, 1003, 1254, 1254, 1270, 1270], "q = (0, 1/2, 1)": [139, 157, 168, 213, 255, 262, 286, 329, 353, 385, 414, 430, 452, 466, 495, 501, 506, 588, 636, 686, 707, 728, 736, 747, 976, 993, 1255, 1301, 1320, 1394], "q = (1/2, 0, 1/2)": [149, 174, 176, 181, 241, 251, 306, 350, 361, 372, 423, 432, 436, 458, 498, 501, 502, 560, 638, 690, 708, 728, 732, 756, 977, 989, 1261, 1303, 1340, 1394]}, "dispersion_cm-1": {"(ζ, 0, 0)": {"ζ = 0": [0, 0, 0, 188, 213, 217, 278, 278, 360, 361, 409, 437, 437, 439, 500, 536, 537, 657, 685, 685, 719, 726, 741, 752, 995, 997, 1261, 1261, 1262, 1427], "ζ = 3/4*": [121, 139, 172, 196, 210, 254, 270, 306, 364, 380, 394, 423, 445, 460, 486, 521, 540, 573, 660, 696, 702, 716, 752, 791, 986, 991, 1255, 1289, 1307, 1346], "ζ = 3/2": [139, 157, 168, 213, 255, 262, 286, 329, 353, 385, 414, 430, 452, 466, 495, 501, 506, 588, 636, 686, 707, 728, 736, 747, 976, 993, 1255, 1301, 1320, 1394]}, "(ζ, ζ, 0)": {"ζ = 0": [0, 0, 0, 188, 213, 217, 278, 278, 360, 361, 409, 437, 437, 439, 500, 536, 537, 657, 685, 685, 719, 726, 741, 752, 995, 997, 1261, 1261, 1262, 1427], "ζ = 1/3*": [154, 158, 171, 211, 273, 278, 340, 345, 355, 365, 378, 400, 460, 466, 475, 518, 523, 534, 681, 690, 705, 708, 733, 736, 983, 983, 1290, 1295, 1327, 1389], "ζ = 1/2": [139, 157, 168, 213, 255, 262, 286, 329, 353, 385, 414, 430, 452, 466, 495, 501, 506, 588, 636, 686, 707, 728, 736, 747, 976, 993, 1255, 1301, 1320, 1394]}, "(0, 0, ζ)": {"ζ = 0": [0, 0, 0, 188, 188, 278, 278, 286, 360, 360, 409, 437, 437, 439, 500, 536, 536, 557, 685, 685, 719, 719, 752, 858, 995, 1006, 1261, 1261, 1262, 1262], "ζ = 3/4*": [64, 64, 127, 173, 173, 271, 271, 272, 373, 373, 402, 428, 428, 444, 494, 539, 539, 550, 687, 687, 718, 718, 760, 861, 996, 1005, 1256, 1256, 1268, 1268], "ζ = 3/2": [106, 106, 148, 148, 212, 234, 267, 268, 389, 389, 395, 415, 415, 449, 487, 541, 541, 543, 689, 689, 717, 717, 767, 864, 1000, 1003, 1254, 1254, 1270, 1270]}}, "density_of_states": {"bin_width_cm-1": 100, "percent_of_modes": [1, 12, 10, 12, 15, 10, 7, 13, 0, 7, 0, 0, 7, 6, 1]}, "mean_frequency_cm-1": 594, "mean_frequency_by_element_cm-1": {"Mn": 179, "Si": 496, "B": 915, "O": 572}, "debye_temperature_of_the_mean_frequency_K": 1139, "widest_gap_cm-1": 244, "branch_groups": [{"branches": 24, "range_cm-1": [0, 864], "kinetic_energy_percent": {"O": 62, "B": 13, "Mn": 12, "Si": 12}}, {"branches": 2, "range_cm-1": [976, 1006], "kinetic_energy_percent": {"O": 97}}, {"branches": 4, "range_cm-1": [1250, 1427], "kinetic_energy_percent": {"B": 72, "O": 27}}], "zero_point_energy_meV_per_atom": 110.4, "vibrational_free_energy_meV_per_atom": {"50 K": 110, "100 K": 110, "200 K": 106, "298 K": 97, "600 K": 41, "1000 K": -81}, "vibrational_entropy_J_per_K_mol_atoms": {"50 K": 0.3, "100 K": 1.8, "200 K": 6.4, "298 K": 11.2, "600 K": 23.6, "1000 K": 34.8}, "isochoric_heat_capacity_J_per_K_mol_atoms": {"50 K": 0.9, "100 K": 3.9, "200 K": 9.9, "298 K": 14.2, "600 K": 20.5, "1000 K": 23.1}, "isochoric_specific_heat_at_298_K_J_per_g_K": 0.71, "mean_on_site_force_constant_N_per_m": {"Mn": 123, "Si": 467, "B": 639, "O": 391}, "rms_displacement_along_one_axis_at_298_K_Å": {"Mn": 0.075, "Si": 0.055, "B": 0.063, "O": 0.066}, "rms_displacement_along_one_axis_at_0_K_Å": {"Mn": 0.043, "Si": 0.039, "B": 0.049, "O": 0.05}, "rms_displacement_by_axis_at_298_K_Å": {"Mn": {"c": 0.072, "perpendicular to c": 0.076}, "Si": {"c": 0.061, "perpendicular to c": 0.052}, "B": {"c": 0.072, "perpendicular to c": 0.058}, "O": {"c": 0.076, "perpendicular to c": 0.061}}}, "structure": {"cell": {"a": 4.546, "c": 14.534}, "sites": [["Mn", "3a", 0, 0, 0], ["Si", "3b", 0, 0, 0.5], ["B", "6c", 0, 0, 0.2357], ["O", "18f", 0.0106, 0.3901, 0.9053]], "relaxed_in": "r²SCAN+U (U = 1.7 eV on Mn)", "starting_structure": "a calculated one from the Open Quantum Materials Database"}, "ground_state": {"method": "r²SCAN+U", "program": "dft", "energy_above_hull_meV_per_atom": 59, "magnetic_order": "antiferromagnetic"}, "notes_on_the_results": {"notes": ["The zone's boundary is listed only where a wave doubles the cell. The softest mode there has 66% of its kinetic energy on O, 20% on Si and 14% on B, and moves the atoms mostly perpendicular to c.", "The forces are those of its calculated antiferromagnetic order at 0 K."]}, "run_times": {"this_property": ["r²SCAN+U single point, 151 runs (spin-polarised): from 6 s (20 atoms, 72 k-points) to 20 s (40 atoms, 36 k-points) on 16 vCPUs (AMD EPYC), summing to 33 min.", "PBEsol+U single point (20 atoms, 60 k-points, spin-polarised): 15 s on 4 vCPUs (AMD EPYC).", "PBEsol+U single point (20 atoms, 224 k-points, spin-polarised): 12 s on 16 vCPUs (AMD EPYC).", "PBEsol+U relaxation (20 atoms, 60 k-points, spin-polarised, 6 steps): 10 s on 16 vCPUs (AMD EPYC).", "PBEsol+U single point with band energies, 2 runs (20 atoms, 224 k-points, spin-polarised): 15 s (bands at 59 k-points) and 24 s (bands at 218 k-points) on 16 vCPUs (AMD EPYC).", "PBEsol+U DFPT permittivity and Born charges with their ground state (20 atoms, 60 k-points, further k-points of its own for the field's response, spin-polarised): 24 s on 16 vCPUs (AMD EPYC).", "phonopy, phonon spectrum and thermal properties from given force constants (10 atoms): 7 s on 4 vCPUs (AMD EPYC).", "phonopy, phonon density of states from given force constants (10 atoms): 4 s on 4 vCPUs (AMD EPYC).", "phonopy, phonon dispersion from given force constants (10 atoms): 2 s on 4 vCPUs (AMD EPYC).", "Together these used 9.1 vCPU-hours."]}}